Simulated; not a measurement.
{"formula": "CsB3H8", "space_group": "Cmcm", "property": "elastic stiffness", "method": {"name": "r²SCAN, from the stresses under strains of about 1% with the atoms relaxed, at 0 K", "program": "dft", "known_error": "In our tests of r²SCAN on semiconductors and insulators without moments, the bulk modulus was typically 6% from the measured one (167 crystals), and the shear modulus 4%, mostly too high (57)."}, "notes": ["The constants are the independent ones, in Voigt's notation, with x along a and y in the plane of a and b.", "The first three moduli are a polycrystal's, as Hill's means of Reuss's and Voigt's bounds, and they give the sound speeds and the Debye temperature. The hydrostatic bulk modulus is a single crystal's, in the limit of zero pressure. The minimum conductivity is Cahill's estimate of what vibrations alone would carry in the same solid fully disordered, at high temperature, and isn't the crystal's.", "An elastically stable crystal can still have unstable vibrations.", "The remaining notes are on the crystal's structure and ground state.", "The crystal's relaxation began in space group Ama2 with 24 atoms in the primitive cell, and ended within 0.03 Å of the higher symmetry of space group Cmcm.", "The gap in r²SCAN is typically 20 to 30% too narrow, by our tests."], "caution": "Some of these results are doubtful; see the notes after them.", "values": {"bulk_modulus_GPa": 10.9, "shear_modulus_GPa": 5.8, "young_modulus_GPa": 14.7, "poisson_ratio": 0.27, "elastically_stable": true, "elastic_constants_GPa": {"C11": 21.6, "C12": 4.3, "C13": 4.5, "C22": 29.2, "C23": 1.8, "C33": 26.6, "C44": 2.4, "C55": 3.6, "C66": 5.8}, "density_g_per_cm3": 2.06, "hydrostatic_bulk_modulus_GPa": 10.9, "bulk_modulus_bounds_GPa": [10.9, 11.0], "shear_modulus_bounds_GPa": [4.7, 6.8], "universal_anisotropy_index": 2.2, "bulk_over_shear_modulus": 1.89, "young_moduli_along_x_y_z_GPa": [20.3, 28.3, 25.6], "linear_compressibilities_along_x_y_z_per_TPa": [34.6, 27.3, 29.9], "longitudinal_sound_speed_km_per_s": 3.01, "transverse_sound_speed_km_per_s": 1.67, "mean_sound_speed_km_per_s": 1.87, "debye_temperature_K": 245, "minimum_lattice_thermal_conductivity_W_per_m_K": 0.69}, "structure": {"cell": {"a": 7.37, "b": 8.6, "c": 8.83}, "sites": [["Cs", "4c", 0, 0.1777, 0.25], ["B", "4c", 0, 0.6008, 0.25], ["B", "8f", 0, 0.2217, 0.6479], ["H", "8f", 0, 0.3552, 0.5888], ["H", "8g", 0.1366, 0.5244, 0.25], ["H", "16h", 0.1385, 0.1639, 0.6013]], "relaxed_in": "r²SCAN", "starting_structure": "a measured one from the Crystallography Open Database"}, "ground_state": {"method": "r²SCAN", "program": "dft", "energy_above_hull_meV_per_atom": 41, "magnetic_order": "none"}, "notes_on_the_results": {"notes": ["The crystal is so anisotropic that its polycrystal's shear modulus, and what follows from that, is only a rough guide."]}, "run_times": {"this_property": ["r²SCAN relaxation in a fixed cell for the elastic constants, 7 runs (24 atoms, 72 k-points): from 5 s (1 step) to 16 s (7 steps) on 16 vCPUs (AMD EPYC), summing to 82 s."]}}